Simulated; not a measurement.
{"formula": "La6RuPdPt2", "space_group": "R3", "property": "Mössbauer parameters", "of": {"nucleus": "99Ru"}, "method": {"name": "r²SCAN", "program": "dft", "known_error": "In our tests its isomer shifts missed 11 measured ones by 0.06 mm/s on average, of a range of 1.9."}, "notes": ["The parameters are for atoms at rest. Velocities are for the γ ray of 89.4 keV. The coupling is eQVzz, for the excited level's tabulated quadrupole moment Q of +231 mb (Stone, IAEA, INDC(NDS)-0833, 2021).", "The isomer shift is against Ru metal, from the density at the nucleus by a straight line that is fitted to the measured shifts of 11 sites. Four of those are complex ions, which we calculated in salts of our own choice. We haven't compared this nucleus's calculated couplings with measured ones.", "Spin–orbit coupling is left out, which can move the gradients at and beside Pt. In our tests it moved some heavy elements' by next to nothing, and Bi's in Bi₂Se₃ by over half."], "structure": {"cell": {"a": 7.252, "c": 20.222}, "sites": [["La", "9b", 0.0008, 0.667, 0], ["La", "9b", 0.0062, 0.3557, 0.506], ["Ru", "3a", 0, 0, 0.9238], ["Pd", "3a", 0, 0, 0.4282], ["Pt", "3a", 0, 0, 0.0833], ["Pt", "3a", 0, 0, 0.5802]], "relaxed_in": "r²SCAN", "starting_structure": "a calculated one from the Alexandria database"}, "values": {"sites": {"Ru": {"isomer_shift_mm_per_s": 0.33, "quadrupole_coupling_mm_per_s": -0.3, "Vzz_1e21_V_per_m2": -3.83, "asymmetry": 0, "Vzz_axis": "along c"}}}, "ground_state": {"method": "r²SCAN", "program": "dft", "energy_above_hull_meV_per_atom": 66, "magnetic_order": "none"}, "notes_on_the_results": {"notes": ["By Löwdin's projections, Ru's d orbitals hold 7.57 electrons, and dxy + dx²−y² − (dxz + dyz)/2 − dz² is +0.02, with z along the axis of Vzz. These counts move charge from anions to cations, so they compare only between sites with like neighbours, and to about 0.03 electron. A positive imbalance makes Vzz more positive, but uneven p orbitals, which aren't counted, often outweigh it."]}, "run_times": {"this_property": ["r²SCAN single point with electric field gradients, 2 runs (10 atoms): 28 s (9×9×9 k-mesh) and 61 s (1,600 k-points) on 16 vCPUs (AMD EPYC).", "r²SCAN single point (10 atoms, 7×7×7 k-mesh): 29 s on 16 vCPUs (AMD EPYC).", "Together these used 31 vCPU-minutes."]}}